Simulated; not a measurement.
{"formula": "SrTiSi2O7", "space_group": "Cmcm", "property": "Seebeck coefficient against doping and temperature", "of": {"carriers": "holes"}, "method": {"name": "Boltzmann equation at a constant relaxation time, on r²SCAN's bands with spin–orbit coupling", "program": "The DFT code and BoltzTraP2 26.3.1"}, "notes": ["BoltzTraP2 interpolated the bands from 170 k-points that symmetry leaves distinct, and misses further points near the edges by about 1 meV.", "Each mass is that of one parabolic band with as many holes and the same conductivity or Seebeck coefficient.", "While one sign of carrier conducts, the coefficient depends on how the relaxation time changes with energy, and not on its length. The second set of values has scattering in proportion to the density of states, which in doped crystals missed measurements by more, nearly always falling short, and sometimes had the wrong sign.", "The highest power factor is sought among the dopings of 10¹⁷ to 10²¹ per cm³ that give the coefficient the carriers' own sign, and leave the Fermi level within 0.5 eV of the gap.", "Doping only moves the Fermi level in the static crystal's bands, which is crude at 10²¹ per cm³. Phonon drag and polarons are left out, and whether the crystal can be so doped or so heated isn't calculated.", "The remaining notes are on the crystal's structure and ground state.", "In a wide-gap oxide of Ti, V, Nb, Ta, Mo or W, the gap in r²SCAN is typically 0 to 15% below the measured edge of absorption, by our tests."], "caution": "Some of these results are doubtful; see the notes after them.", "values": {"net_doping_per_cm3": [1e+18, 1e+19, 1e+20, 1e+21], "seebeck_coefficient_microvolt_per_K": {"300 K": [661, 462, 264, 78], "600 K": [718, 520, 321, 125], "900 K": [752, 553, 355, 158]}, "seebeck_coefficient_with_scattering_by_density_of_states_microvolt_per_K": {"300 K": [650, 452, 254, 67], "600 K": [702, 504, 305, 104], "900 K": [729, 531, 332, 130]}, "seebeck_coefficient_by_axis_microvolt_per_K": {"a": {"300 K": [659, 460, 262, 76], "600 K": [715, 516, 318, 120], "900 K": [746, 547, 349, 150]}, "b": {"300 K": [622, 424, 231, 129], "600 K": [840, 644, 453, 308], "900 K": [966, 769, 572, 376]}, "c": {"300 K": [663, 465, 266, 79], "600 K": [720, 522, 324, 127], "900 K": [753, 555, 357, 159]}}, "conductivity_over_relaxation_time_1e18_per_ohm_m_s": {"300 K": [0.018, 0.18, 1.8, 17], "600 K": [0.016, 0.16, 1.6, 15], "900 K": [0.013, 0.13, 1.3, 12]}, "conductivity_over_relaxation_time_by_axis_1e18_per_ohm_m_s": {"a": {"300 K": [0.026, 0.26, 2.6, 24], "600 K": [0.023, 0.23, 2.3, 21], "900 K": [0.019, 0.19, 1.8, 16]}, "b": {"300 K": [0.00017, 0.0016, 0.015, 0.12], "600 K": [0.00018, 0.0018, 0.018, 0.23], "900 K": [0.00034, 0.0035, 0.035, 0.44]}, "c": {"300 K": [0.027, 0.27, 2.7, 26], "600 K": [0.025, 0.25, 2.5, 23], "900 K": [0.021, 0.21, 2.1, 18]}}, "fermi_level_below_the_valence_band_top_eV": {"300 K": [-0.15, -0.09, -0.02, 0.08], "600 K": [-0.33, -0.21, -0.09, 0.07], "900 K": [-0.54, -0.36, -0.18, 0.03]}, "conductivity_mass_in_electron_masses": {"300 K": [1.6, 1.6, 1.6, 1.7], "600 K": [1.7, 1.7, 1.8, 1.9], "900 K": [2.1, 2.1, 2.1, 2.4]}, "seebeck_mass_in_electron_masses": {"300 K": [3.7, 3.6, 3.5, 2.7], "600 K": [2.8, 2.8, 2.8, 2.4], "900 K": [2.5, 2.5, 2.4, 2.2]}, "highest_power_factor_over_relaxation_time_1e10_W_per_m_K2_s": {"300 K": 15, "600 K": 26, "900 K": 30}, "doping_at_that_power_factor_per_cm3": {"300 K": 3e+20, "600 K": 5e+20, "900 K": 7e+20}, "seebeck_coefficient_at_that_power_factor_microvolt_per_K": {"300 K": 170, "600 K": 180, "900 K": 187}, "gap_of_these_bands_eV": 4.25}, "structure": {"cell": {"a": 5.352, "b": 14.462, "c": 7.083}, "sites": [["Sr", "4c", 0, 0.3011, 0.25], ["Ti", "4c", 0, 0.6085, 0.25], ["Si", "8f", 0, 0.1092, 0.5251], ["O", "4a", 0, 0, 0], ["O", "4c", 0, 0.4934, 0.25], ["O", "4c", 0, 0.8606, 0.25], ["O", "16h", 0.25, 0.154, 0.0622]], "relaxed_in": "r²SCAN", "starting_structure": "a calculated one from the Materials Project"}, "ground_state": {"method": "r²SCAN", "program": "dft", "energy_above_hull_meV_per_atom": 13, "magnetic_order": "none"}, "notes_on_the_results": {"notes": ["The bands have a gap of 4.25 eV, against a gap of 4.25 eV without spin–orbit coupling.", "Within 0.3 eV of their top, the valence bands have maxima at the zone-boundary point k = (0, 0, 0.5) (one valley, shared by 2 bands). Here k is in the reciprocal axes of the conventional cell. Valleys with a barrier of under 15 meV between them count as one.", "The values without an axis are for grains of all orientations side by side. It can conduct under 5% as well along b as it does at best, so the coefficient there is of little use."], "on_the_method": {"known_error": "In our only tests with gaps over 1 eV in r²SCAN, on three oxides and TiCoSb, whose gaps reach 2.2 eV, it fell short of all 14 measured coefficients, typically by a third."}}, "run_times": {"this_property": ["r²SCAN+SOC single point with band energies, 3 runs (22 atoms, 48 k-points): from 27 s (bands at 48 k-points) to 63 s (bands at 125 k-points) on 16 vCPUs (AMD EPYC), summing to 2.0 min.", "BoltzTraP2, band interpolation and Boltzmann transport (22 atoms, 17 bands, 170 irreducible k-points): 8 s on 4 vCPUs (AMD EPYC).", "BoltzTraP2, band interpolation and search for valleys (22 atoms, 17 bands, 170 irreducible k-points): 4 s on 4 vCPUs (AMD EPYC).", "Together these used 33 vCPU-minutes."]}}